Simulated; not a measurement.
{"formula": "NiP4O11", "space_group": "P2_1/c", "property": "vacancy", "of": {"defect": "P vacancy", "site": ["P", "4e", 0.3307, 0.6256, 0.0428], "charge": 0}, "method": {"name": "r²SCAN+U (U = 2.4 eV on Ni) supercell, relaxed in a fixed cell", "program": "dft", "known_error": ""}, "notes": ["It is in a ferromagnetic supercell of 128 atoms that repeats every 12.4 Å.", "No start put an electron or a hole on a chosen atom, so a lower state in which one is trapped may have been missed.", "In the compound the chemical potential of P is at most its element's, and wherever it is lower, the vacancy costs less by as much.", "Only the neutral defect was calculated, though in a crystal with a gap a charged one may cost less.", "An element's sites are numbered in the order in which the structure lists them.", "The remaining notes are on the crystal's structure and ground state.", "In our tests on oxides of divalent Mn or Ni, the gap in r²SCAN with a U was mostly too narrow, by up to 1.8 eV.", "r²SCAN+U can choose the wrong magnetic order, or give one to a crystal that really has none."], "caution": "The crystal's structure or ground state is in some doubt; see the notes after the results.", "structure": {"cell": {"a": 9.407, "b": 8.044, "c": 13.187, "beta": 123.54}, "sites": [["Ni", "4e", 0.2473, 0.0147, 0.2806], ["P", "4e", 0.1367, 0.1131, 0.8251], ["P", "4e", 0.3153, 0.6123, 0.2552], ["P", "4e", 0.3307, 0.6256, 0.0428], ["P", "4e", 0.3307, 0.5003, 0.5729], ["O", "4e", 0.0113, 0.5799, 0.6675], ["O", "4e", 0.1504, 0.242, 0.264], ["O", "4e", 0.1702, 0.5533, 0.2693], ["O", "4e", 0.2274, 0.5412, 0.9244], ["O", "4e", 0.2465, 0.071, 0.1281], ["O", "4e", 0.2515, 0.568, 0.1209], ["O", "4e", 0.2751, 0.6793, 0.5205], ["O", "4e", 0.3075, 0.1045, 0.9643], ["O", "4e", 0.3655, 0.7135, 0.7897], ["O", "4e", 0.4675, 0.0134, 0.8374], ["O", "4e", 0.4822, 0.118, 0.3797]], "relaxed_in": "r²SCAN+U (U = 2.4 eV on Ni)", "starting_structure": "a measured one from the Crystallography Open Database"}, "values": {"formation_energy_with_its_atom_put_in_its_element_eV": 9.86, "the_same_with_no_atom_moved_eV": 14.86, "element_as": "black P (space group Cmce; measured enthalpies usually start from red P or else from white P, which lies higher)", "change_of_net_moment_muB": -3.0}, "ground_state": {"method": "r²SCAN+U", "program": "dft", "energy_above_hull_meV_per_atom": 0, "magnetic_order": "ferromagnetic", "kind_of_order_is_decided_in_this_method": false}, "notes_on_the_results": {"notes": ["Of the sites that DFT relaxed, the cheapest is P3.", "Relaxing moves the nearest atoms: 4 O by between 0.15 Å inwards and 0.08 Å outwards. That counts only the distance from the site, and the whole move is up to 1.25 Å. The distances that shorten by 0.4 Å or more, to under 3.6 Å, are 1 O–O from 2.59 to 1.20 Å, 1 Ni–O from 4.28 to 3.10 Å, 1 Ni–O from 3.88 to 3.37 Å, 1 O–P from 4.16 to 3.43 Å, 1 O–O from 4.14 to 2.95 Å, 1 O–O from 3.55 to 3.13 Å and 2 more, which may include new bonds.", "The crystal's gap in r²SCAN+U is 5.06 eV, and the vacancy leaves 1.0 empty states in it, about 0.8 eV above the valence band, and 2.0 empty states in it, about 2.4 eV above the valence band, and 4.0 empty states in it, about 4.4 eV above the valence band (from 4.1 to 4.7 eV in this cell).", "A learned potential (PET-OMat) gave DFT its first guesses. It also pushed the atoms around this vacancy to look for other minima, and the lowest that it reached in that way led DFT to a higher form. 20 further starting structures for DFT, on two of the sites, had a new bond or two between the vacancy's anions, or one anion moved into the empty site. Those gave no clearly lower form. Also relaxed: P1 from its first guess, 0.09 eV higher (its largest move is O's 1.26 Å and its shortest new contact is O–O at 1.20 Å); P1 from a pushed guess, 0.14 eV higher (its largest move is O's 1.60 Å and its shortest new contact is O–O at 1.18 Å); P1 from a starting structure with bonded anions, 0.19 eV higher (its largest move is O's 0.88 Å and its shortest new contact is O–O at 1.19 Å); P3 from a pushed guess, 0.22 eV higher; P1 from a starting structure with an anion in the empty site, 0.27 eV higher; P3 from a starting structure with bonded anions, 0.30 eV higher; P3 from a starting structure with bonded anions, 2.46 eV higher; P1 from a starting structure with bonded anions, 2.65 eV higher; P1 from a starting structure with bonded anions, 2.70 eV higher; P1 from a starting structure with bonded anions, 2.79 eV higher; P1 from a starting structure with bonded anions, 2.86 eV higher; P3 from a starting structure with bonded anions, 2.93 eV higher; and 8 more. Further sites were relaxed only with that potential, which puts P4 and P2 higher, though it can misrank them.", "The remaining notes are on the crystal's structure and ground state.", "The magnetic order is undecided, since the lowest states are too close to rank with confidence."]}, "run_times": {"this_property": ["The learned potential PET-OMat, relaxations of a supercell with a vacancy (127 atoms, 4 defect positions): 7.5 min on 16 vCPUs (AMD EPYC).", "r²SCAN+U relaxation in a fixed cell, 27 runs (4 k-points, spin-polarised): from 1.8 min (127 atoms, 12 steps) to 16 min (127 atoms, 39 steps) on 16 vCPUs, summing to 3.0 h.", "r²SCAN+U single point, 9 runs (spin-polarised): from 27 s (64 atoms, 8 k-points) to 5.0 min (127 atoms, 12 k-points) on 16 vCPUs (Intel Xeon), summing to 22 min.", "Together these used 56 vCPU-hours.", "Its runs, timed or not, include those on the perfect crystal, but not any shared ones behind its element's energy."]}}